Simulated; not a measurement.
{"formula": "Rb2NaInP2", "space_group": "Ibam", "property": "spin–orbit splittings at the band edges", "method": {"name": "r²SCAN with spin–orbit coupling", "program": "dft", "known_error": "In our tests on 11 semiconductors with no atom heavier than tellurium, r²SCAN's split-off energies were typically 5% under the measured ones (in Carrier and Wei, arXiv:cond-mat/0403409), while its gaps are usually too narrow, and its spin splittings have had only one test against measurement (Sakano et al., arXiv:1205.3005)."}, "notes": ["The bands, and so the gap, were made self-consistent with spin–orbit coupling, with no atom moved.", "The crystal has an inversion, which with time reversal keeps every level twofold, so no band's spins are split.", "Coordinates of k are in the reciprocal axes of the conventional cell.", "The remaining notes are on the crystal's structure and ground state.", "The gap in r²SCAN+rVV10 is typically 20 to 30% too narrow, by our tests."], "values": {"r²SCAN_gap_without_the_coupling_eV": 1.54, "r²SCAN_gap_with_the_coupling_eV": 1.54, "valence_top_at": "zone-boundary point k = (0, 1, 0)", "conduction_bottom_at": "Γ", "valence_spin_splitting_meV": 0, "valence_spin_splitting_coefficient_α_eV_Å": 0, "conduction_spin_splitting_meV": 0, "conduction_spin_splitting_coefficient_α_eV_Å": 0}, "structure": {"cell": {"a": 6.707, "b": 15.377, "c": 6.661}, "sites": [["Rb", "8j", 0.2326, 0.1763, 0], ["Na", "4a", 0, 0, 0.25], ["In", "4b", 0.5, 0, 0.25], ["P", "8j", 0.2153, 0.4057, 0]], "relaxed_in": "r²SCAN+rVV10", "starting_structure": "a calculated one, made by putting other elements into a structure from the Materials Project or the Crystallography Open Database and relaxing it with the learned potential PET-OMat"}, "ground_state": {"method": "r²SCAN+rVV10", "program": "dft", "energy_above_hull_meV_per_atom": 0, "magnetic_order": "none"}, "notes_on_the_results": {"notes": ["Without the coupling, neither edge is a threefold level that lies clear of the other bands, so no split-off energy is given."]}, "run_times": {"this_property": ["r²SCAN single point, 2 runs (12 atoms): 6 s (32 k-points) and 16 s (120 k-points) on 4 vCPUs (AMD EPYC).", "r²SCAN single point with band energies (12 atoms, 32 k-points, bands at 60 k-points): 6 s on 16 vCPUs (AMD EPYC).", "r²SCAN single point with band energies (12 atoms, 32 k-points, bands at 15 k-points): 9 s on 4 vCPUs (AMD EPYC).", "r²SCAN+SOC single point with band energies (12 atoms, 32 k-points, with a search for the band edges over many further k-points): 14 s on 16 vCPUs (AMD EPYC).", "Together these used 7.4 vCPU-minutes."]}}